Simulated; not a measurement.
{"formula": "K2Te2O5", "space_group": "P2_1/c", "property": "orbital make-up of the electronic states", "method": {"name": "r²SCAN, with Löwdin's projections of the states", "program": "our DFT code", "known_error": "In our tests on 61 crystals, our DFT code and VASP agreed within 0.05 eV on a centre and 1 point on a share nine times in ten, but another choice of orbitals often changes a share by 10 to 60% of itself, and typically moves a centre by 0.1 eV, or by 0.3 for an early metal's d and 0.7 for a metal's p."}, "notes": ["Our DFT code projects the states on free atoms' orbitals, made orthogonal by Löwdin's method, and our own script averages over energy, so counts and shares are approximate.", "A shell's centre is the mean energy of the middle 80% of its filled states, over all its element's atoms, and its marks are the means around their 10% and 90% points. Its count includes its share of the bonds, so a formally empty shell has one too.", "What a shell has below the lowest energy that is counted, as in the 2s bands of N, O and F, is left out, so its count can be short.", "Energies are from the valence-band top, and states are counted down to −12 eV, or −17 for K 3p and Te 5s. A shell may have gaps between its marks, so its centre is a mean and needn't be a level. Weight in a distant band can pull a mark far out, and the centre too.", "The shares of the highest filled and the lowest empty state are means over any states that are degenerate with them. Those within 0.3 eV can differ, since a flatter band nearby can outweigh that state.", "The rest of the states lies in shells that aren't named, such as most elements' outer s, or in no orbital, as between the atoms. Most metals' empty p shells aren't projected on, so their neighbours' counts and shares take in part of that weight.", "These states are calculated without spin–orbit coupling, which would split Te 5p.", "The remaining notes are on the crystal's structure and ground state.", "The gap in r²SCAN is typically 20 to 30% too narrow, by our tests."], "values": {"filled_shells": {"K 3p": {"electrons_per_atom": 6.0, "centre_eV": -11.72, "lower_mark_eV": -12.1, "upper_mark_eV": -11.4}, "Te 5s": {"electrons_per_atom": 1.3, "centre_eV": -8.05, "lower_mark_eV": -10.2, "upper_mark_eV": -0.7}, "Te 5p": {"electrons_per_atom": 2.0, "centre_eV": -3.94, "lower_mark_eV": -6.3, "upper_mark_eV": -1.1}, "O 2p": {"electrons_per_atom": 5.0, "centre_eV": -2.17, "lower_mark_eV": -5.4, "upper_mark_eV": -0.6}}, "shares_within_0.3_eV_of_the_valence_band_top_percent": {"O 2p": 74, "Te 5s": 12, "Te 5p": 11, "the rest": 4}, "shares_within_0.3_eV_of_the_conduction_band_bottom_percent": {"Te 5p": 54, "O 2p": 25, "Te 5s": 2, "the rest": 19}, "shares_of_the_highest_filled_state_percent": {"O 2p": 71, "Te 5s": 14, "Te 5p": 11, "the rest": 4}, "shares_of_the_lowest_empty_state_percent": {"Te 5p": 53, "O 2p": 25, "Te 5s": 2, "the rest": 20}}, "structure": {"cell": {"a": 7.749, "b": 15.253, "c": 5.489, "beta": 94.09}, "sites": [["K", "4e", 0.1188, 0.1814, 0.2363], ["K", "4e", 0.3726, 0.0675, 0.7667], ["Te", "4e", 0.1204, 0.5627, 0.7515], ["Te", "4e", 0.4165, 0.6835, 0.1956], ["O", "4e", 0.0519, 0.146, 0.7264], ["O", "4e", 0.1439, 0.5614, 0.4169], ["O", "4e", 0.3173, 0.6358, 0.8382], ["O", "4e", 0.4335, 0.0904, 0.267], ["O", "4e", 0.4445, 0.2448, 1.0019]], "relaxed_in": "r²SCAN", "starting_structure": "a calculated one from the Materials Project"}, "ground_state": {"method": "r²SCAN", "program": "our DFT code", "energy_above_hull_meV_per_atom": 0, "magnetic_order": "none"}, "notes_on_the_results": {"notes": ["The highest energy at which K 3p holds most of the states is −11.40 eV, and the next band begins 0.90 eV above that."]}, "run_times": {"this_property": ["Our DFT code, r²SCAN single point with density of states (36 atoms, 60 k-points, 280-point k-mesh for the density of states): 2.1 min on 16 vCPUs (AMD EPYC)."]}}